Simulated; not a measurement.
{"title": "Diffusion of Sn through hexagonal MoC, by C vacancies", "series": ["Guests in hexagonal MoC, on the C site", "Sn in conducting carbides, on a non-metal's site"], "method": "Plane-wave PAW DFT in our DFT code, in a neutral periodic cell of the ideal crystal, of fixed size, at 0 K, with no zero-point energy or spin–orbit coupling. The learned potential PET-OMat-S 1.0 proposed starting structures, and gives none of the values. r²SCAN relaxed them with quicker settings: a 2×2×2 k-mesh, a smearing of 0.2 eV, coarser grids, larger cores for a host's late metals, and plane waves that fade out around 390 eV. r²SCAN's energies are single points at those structures, on a 6×6×6 mesh (interpolated from a coarser one) with that cutoff at 450 eV and a search for lower electronic and magnetic states, and are extrapolated from a smearing of 0.1 eV to none. PBEsol, RPBE and optB86b-vdW gave single points on the coarse mesh, with spin only where r²SCAN has moments and with those structures stretched to each one's own lattice, and take r²SCAN's correction for the mesh.", "search": "The potential found 11 forms and tried 77 paths between them. r²SCAN then made 12 relaxations, screened the saddles that could matter by single points, and made 6 climbing-image elastic bands, from bent starts. No saddle's vibrations were calculated. The search allows one vacancy, within 5.1 Å of the guest, and at most one host atom on a wrong site, so it leaves out clusters of vacancies. This is diffusion through the perfect lattice, while in a real film grain boundaries are often much faster.", "definitions": "The migration barrier is the highest saddle of the lowest path found on which the guest can travel without end, over the defect's lowest form. The pair has to travel as a whole, so the vacancy must also get round the guest, or leave it and come back. A binding energy is positive where the two attract. The activation energies are the highest saddle over the lone guest on its site, with and without the cost of making the vacancy, and hold at low temperature while few guests are paired. But where a vacancy costs less than the binding energy, most guests on these sites are paired in equilibrium, so the one with equilibrium vacancies counts from the pair, and equals the migration barrier. Clusters aren't allowed for. A guest that prefers another sort of site has to pay that difference too. A removed host atom goes to a reservoir at either of two limits. Each is where the host meets that pure element (body-centred cubic Mo; diamond) or, if that comes first, where the other element's vacancies cost nothing. Each method has its own limits, which are named as in r²SCAN. These are outer bounds, which ignore antisites, the host's other compounds and any that the guest would form. A relaxation volume is by how much the defect would swell the crystal at a fixed shape (which the bulk modulus also assumes), and directions are on the conventional cell's three axes.", "known_errors": "Against measurements, the main method's activation energies with equilibrium vacancies, taken at a pure element's chemical potential or midway between the two and not at these records' narrower limits, were 51% off on average (2.25 eV, and at worst 101% too high, for Mo in MoSi₂) for 10 cases in TiC, ZrC, NbC, NiAl, MoSi₂, TiSi₂, CoSi₂ and TiN, and 9 were too high. That misses our mark for the values. The other functionals erred alike. The cell's size and the search's limits explain a part. The rest, which wasn't tested, is probably that real samples are off stoichiometry, and diffuse by clusters of defects or along boundaries. So diffusion in a real film may be many decades faster. The barrier wasn't checked apart from the other terms. In tests, a final mesh 1.6 times as dense moved 9 barriers by 0.01 eV on average (0.4% of their size, and 0.03 eV at most), and 21 vacancies' formation energies by 0.03 eV on average (1.4% of their size, and 0.13 eV at most). Cells of twice the size moved 14 barriers by 0.09 eV on average (3.0% of their size, and 0.39 eV at most), and 12 vacancies' formation energies by 0.07 eV on average (2.3% of their size, and 0.29 eV at most). VASP in our DFT code's place moved 7 barriers by 0.01 eV on average (0.3% of their size, and 0.02 eV at most), and 4 vacancies' formation energies by 0.01 eV on average (0.3% of their size, and 0.02 eV at most). The search can miss a lower path or form. Of 53 routes that a test searched again, twice as hard and with other potentials, 4 ended with a saddle or a resting form over 0.1 eV lower, and 2 with one that much higher, by up to 23% of the barrier. Binding energies are less sure in proportion. The denser mesh moved 7 of them by 0.03 eV on average (9% of their size, and 0.06 eV at most), and the larger cells moved 10 by 0.04 eV (10%, and 0.14 eV at most).", "doubts": ["Some of these results are doubtful; see the notes after them."], "host": {"name": "hexagonal MoC", "structure": "WC type", "space_group": "P-6m2 (187)", "r²SCAN lattice constants, Å": [2.912, 2.912, 2.817], "r²SCAN bulk modulus, GPa": 365, "supercell": "128 sites, at least 11.27 Å from their images", "formation energy, eV per atom": {"r²SCAN": -0.21, "PBEsol": -0.23, "RPBE": -0.18, "optB86b-vdW": -0.23}, "r²SCAN mean Bader charges, e": {"Mo": 1.34, "C": -1.34}, "r²SCAN chemical potentials, in eV from the pure elements'": {"Mo-rich": {"Mo": 0.0, "C": -0.43}, "C-rich": {"Mo": -0.43, "C": 0.0}}}, "values": {"migration barrier, eV": {"r²SCAN": 3.01, "PBEsol": 2.79, "RPBE": 2.69, "optB86b-vdW": 2.81}, "vacancy's formation energy, eV": {"against pure C": {"r²SCAN": 2.1, "PBEsol": 2.12, "RPBE": 1.87, "optB86b-vdW": 2.12}, "Mo-rich": {"r²SCAN": 1.68, "PBEsol": 1.67, "RPBE": 1.5, "optB86b-vdW": 1.67}, "C-rich": {"r²SCAN": 2.1, "PBEsol": 2.12, "RPBE": 1.87, "optB86b-vdW": 2.12}}, "activation energy with equilibrium vacancies, eV": {"Mo-rich": {"r²SCAN": 4.3, "PBEsol": 4.1, "RPBE": 3.83, "optB86b-vdW": 4.11}, "C-rich": {"r²SCAN": 4.73, "PBEsol": 4.55, "RPBE": 4.19, "optB86b-vdW": 4.56}}, "binding energy of the lowest pair, eV": {"r²SCAN": 0.39, "PBEsol": 0.36, "RPBE": 0.37, "optB86b-vdW": 0.36}, "activation energy at a fixed concentration of vacancies, eV": {"r²SCAN": 2.63, "PBEsol": 2.43, "RPBE": 2.32, "optB86b-vdW": 2.45}, "r²SCAN binding energy of a pair 5.04 Å apart, partly with the quicker settings, eV": 0.13, "the path's highest hop that moves the guest": {"in which": "the guest moves 2.71 Å", "its top over the lowest pair, eV": {"r²SCAN": 2.75, "PBEsol": 2.77, "RPBE": 2.63, "optB86b-vdW": 2.71}}, "directions": "That barrier is for travel within the (0 0 1) plane or any equivalent. A vacancy that goes further than 5.1 Å from the guest wasn't tried, and might open more directions at that barrier.", "migration barrier in all three dimensions (an upper bound), eV": {"r²SCAN": 4.71, "PBEsol": 4.87, "RPBE": 4.42, "optB86b-vdW": 4.7}, "agreement": "r²SCAN, PBEsol, RPBE and optB86b-vdW put the migration barrier from 2.69 to 3.01 eV, a spread of 11% of r²SCAN's value."}, "rates": {"about": "Each is log₁₀ of a rate in s⁻¹, as ν exp(−E/kT) with that functional's energy. ν is 19 THz, the frequency in a sine-shaped well of the limiting hop's r²SCAN height, length and mass. That leaves out the entropy and the number of equivalent hops, which can add two or more decades, and an error of 0.1 eV is 0.75 decades at 400 °C.", "one pair's passages over the highest saddle": {"100 °C": {"r²SCAN": -27.4, "PBEsol": -24.4, "RPBE": -23.0, "optB86b-vdW": -24.6}, "400 °C": {"r²SCAN": -9.3, "PBEsol": -7.6, "RPBE": -6.9, "optB86b-vdW": -7.7}, "800 °C": {"r²SCAN": -0.9, "PBEsol": 0.2, "RPBE": 0.6, "optB86b-vdW": 0.1}}}, "the lowest form, in r²SCAN": {"form": "The guest is on a site of C, 0.16 Å from its centre. Empty site: C (2.7 Å from the guest).", "guest's nearest atoms' distances, Å": {"Mo": [2.42, 2.42, 2.42, 2.47, 2.47, 2.47], "C": [2.96, 2.96, 2.96, 2.96, 2.96, 2.96, 2.98]}, "guest's Bader charge, e": -0.03, "guest's Bader volume, Å³": 15.4, "guest's moment, μB": 0.0, "relaxation volume, Å³": 19.4, "atoms around the guest (x y z from it, Å)": "Mo 1.74 1.01 -1.35; Mo -1.74 1.01 -1.35; Mo 0.00 -2.01 -1.35; Mo 0.00 -1.83 1.66; Mo 1.58 0.92 1.66; Mo -1.58 0.92 1.66; C 1.46 -2.57 0.17; C 2.96 0.02 0.17; C -1.46 -2.57 0.17; C -2.96 0.02 0.17; C 1.50 2.55 0.17; C -1.50 2.55 0.17; C 0.00 0.00 2.98"}, "the highest saddle, in r²SCAN": {"on a hop in which": "an atom of C moves 1.65 Å", "that atom's nearest atoms' distances, Å": {"C": [1.86], "Mo": [2.09, 2.09, 2.17, 2.17]}, "guest's nearest atoms' distances, Å": {"Mo": [2.41, 2.41, 2.43, 2.44, 2.44, 2.44], "C": [2.84, 2.84, 2.86, 2.95, 2.96, 3.0, 3.04]}, "guest's Bader charge, e": 0.01, "guest's Bader volume, Å³": 14.8, "guest's moment, μB": 0.0, "relaxation volume, Å³": 20.1, "atoms around the guest (x y z from it, Å)": "Mo -0.04 -1.81 1.60; Mo -0.04 -1.81 -1.60; Mo 1.60 1.03 -1.52; Mo 1.60 1.03 1.52; Mo -1.62 1.02 -1.51; Mo -1.62 1.02 1.51; C -0.02 0.10 -2.84; C -0.02 0.10 2.84; C -1.45 -2.47 0.00; C 2.95 0.07 0.00; C -2.96 0.11 0.00; C 1.46 2.63 0.00; C -1.51 2.63 0.00"}, "path": {"about": "Energies here are r²SCAN's with the quicker settings, over form A, which is the lowest with the final ones. These hops can be repeated without end, and each round advances the guest by 2.52 Å along [2 1 0] on average.", "forms": {"A": {"energy, eV": 0.0, "form": "The guest is on a site of C, 0.16 Å from its centre. Empty site: C (2.7 Å from the guest)."}, "B": {"energy, eV": 0.02, "form": "The guest is on a site of C, 0.11 Å from its centre. Empty site: C (2.8 Å from the guest)."}, "C": {"energy, eV": 2.81, "form": "The guest is on a site of C, 0.11 Å from its centre. Empty or shared sites: C (2.8 Å from the guest), C (5.0 Å from the guest). An atom of C (4.4 Å from the guest) lies off the sites, 1.59 Å from an atom of C."}, "D": {"energy, eV": 0.48, "form": "The guest is on a site of C, 0.0 Å from its centre. Empty site: C (5.0 Å from the guest)."}}, "hops": [{"from": "B", "to": "C", "in which": "an atom of C moves 1.61 Å", "top, eV": 2.89}, {"from": "C", "to": "D", "in which": "an atom of C moves 1.65 Å", "top, eV": 2.97}, {"from": "D", "to": "C", "in which": "an atom of C moves 1.65 Å", "top, eV": 2.97}, {"from": "C", "to": "B", "in which": "an atom of C moves 1.61 Å", "top, eV": 2.89}, {"from": "B", "to": "B", "in which": "the guest moves 2.71 Å", "top, eV": 2.71}, {"from": "B", "to": "B", "in which": "an atom of C moves 2.83 Å", "top, eV": 2.43}]}, "notes_on_the_results": {"doubts": ["A host atom's hop limits the path, and atoms can take wrong sites well under its top. Cycles with two host atoms on wrong sites weren't tried, so the barrier is an upper bound."]}, "run_times": ["r²SCAN relaxation of the perfect supercell, in our DFT code (128 atoms): 54 s on 16 vCPUs (AMD EPYC).", "r²SCAN single points at the full cutoff, on the fine mesh with a search for lower electronic states, and on the coarse mesh, in our DFT code, 2 runs (127 to 128 atoms): 450 to 509 s each on 16 vCPUs (AMD EPYC).", "single points in PBEsol, RPBE, optB86b-vdW, in our DFT code, 2 runs (127 to 128 atoms): 96 to 125 s each on 8 vCPUs (AMD EPYC).", "relaxations of a reference crystal or molecule in each functional, in our DFT code, 8 runs (1 to 8 atoms): 5 to 54 s each on 8 vCPUs (AMD EPYC).", "a search for forms and paths with the learned potential PET-OMat-S 1.0, which only proposes structures (127 atoms): 677 s on 8 vCPUs (Intel Xeon).", "a stretch of the search for the lowest path, which is many r²SCAN relaxations and elastic bands, in our DFT code (127 atoms): 109 s on one H100.", "r²SCAN single points at the full cutoff, on the fine mesh with a search for lower electronic states, and on the coarse mesh, in our DFT code, 8 runs (127 to 128 atoms): 32 to 63 s each on one H100.", "single points in PBEsol, RPBE, optB86b-vdW, in our DFT code, 2 runs (127 to 128 atoms): 14 to 50 s each on one H100.", "a search for single sites' forms with the learned potential PET-OMat-S 1.0, which only proposes structures, 2 runs (127 to 128 atoms): 74 to 516 s each on 4 vCPUs (AMD EPYC).", "r²SCAN relaxations of one site, in our DFT code, 2 runs (127 to 128 atoms): 56 to 73 s each on 8 vCPUs (AMD EPYC, AMD EPYC 9755)."]}